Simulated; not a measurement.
{"material": "Au(001) on PtSi(210) (MnP structure)", "family": "metal films on silicides and a germanide", "design": {"metal": "Au(001)", "substrate": "PtSi(210)"}, "interface": "Au(001) on PtSi(210) (MnP structure)", "metal_structure": "fcc", "model": "A clean film on a clean face, at 0 K. It is strained to a common cell with at least six of its atoms to a layer, and never to a smaller one or a multiple of that, even where the two lattices match, so it usually meets the face at many different sites. The work of adhesion is the work to part them, or twice the metal's surface energy if that is less. The contact angle follows from it by the Young–Dupré equation.", "method": "r²SCAN+rVV10 with PAW at 450 eV, in the DFT code. The learned potential PET-MAD searched for the face's reconstruction and the film's placing, and DFT relaxed the lowest that it found, with the ceramic's lower half held and the film's outer layers rigid. There is no dipole correction. Each material's crystal and surface energy, and an insulator's band edges, were calculated once beforehand, and aren't among this design's timed runs.", "check_against_measurements": {"summary": "No measurement of wetting was found for these crystals, so the values are unchecked. On insulating oxides and halides, the same method's changes were 0.73 J/m² off, against 0.84 for predicting none.", "properties": {}}, "work_of_adhesion_J_per_m2": 2.34, "work_to_part_J_per_m2": 2.34, "work_to_part_before_sides_relax_J_per_m2": 2.69, "work_to_part_by_PET_MAD_J_per_m2": 1.8, "given_back_as_sides_relax_J_per_m2": {"film": 0.28, "ceramic": 0.07}, "contact_angle_degrees": 47, "metal_surface_energy_J_per_m2": 1.39, "ceramic_surface_energy_mean_of_both_faces_J_per_m2": 1.63, "first_layer_above_highest_ceramic_atom_angstrom": 1.59, "first_layer_to_nearest_ceramic_atom": {"Au–Si": {"least_angstrom": 2.36, "mean_angstrom": 2.6, "film_atoms": 13, "film_atoms_near_the_least": 11, "near_means_within_angstrom": 0.35}, "Au–Pt": {"least_angstrom": 2.67, "mean_angstrom": 2.85, "film_atoms": 13, "film_atoms_near_the_least": 11, "near_means_within_angstrom": 0.35}}, "in_the_top_angstrom_of_a_cell_of_the_bare_face": "2 Si and 2 Pt", "area_angstrom2": 108.2, "film_principal_strains": [0.0342, -0.0423], "angle_as_laid_between_film_shortest_in_plane_bond_and_face_shortest_repeat_degrees": 14.4, "k_mesh": [3, 2, 1], "crystals": ["PtSi is indexed in Pnma, with a = 5.602 Å, b = 3.598 Å, c = 5.934 Å, as DFT relaxed it. It started from the Crystallography Open Database's entry 2106969, which PET-MAD relaxed first."], "structure_relaxed_by_PET_MAD": {"cell_angstrom": [[-9.12, 0.0, 0.0], [0.0, -11.868, 0.0], [0.0, 0.0, 27.321]], "elements": ["Si", "Si", "Si", "Si", "Pt", "Pt", "Pt", "Pt", "Pt", "Pt", "Pt", "Pt", "Si", "Si", "Si", "Si", "Si", "Si", "Si", "Si", "Pt", "Pt", "Pt", "Pt", "Pt", "Pt", "Pt", "Pt", "Si", "Si", "Si", "Si", "Si", "Si", "Si", "Si", "Pt", "Pt", "Pt", "Pt", "Pt", "Pt", "Pt", "Pt", "Si", "Si", "Si", "Si", "Si", "Si", "Si", "Si", "Pt", "Pt", "Pt", "Pt", "Pt", "Pt", "Pt", "Pt", "Si", "Si", "Si", "Si", "Au", "Au", "Au", "Au", "Au", "Au", "Au", "Au", "Au", "Au", "Au", "Au", "Au", "Au", "Au", "Au", "Au", "Au", "Au", "Au", "Au", "Au", "Au", "Au", "Au", "Au", "Au", "Au", "Au", "Au", "Au", "Au", "Au", "Au", "Au", "Au", "Au", "Au", "Au", "Au", "Au", "Au", "Au", "Au", "Au", "Au", "Au", "Au", "Au", "Au", "Au", "Au"], "positions_angstrom": [[-1.328, -2.23, 5.5], [-1.328, -8.164, 5.5], [-5.888, -0.741, 5.501], [-5.888, -6.675, 5.501], [-3.506, -1.153, 5.881], [-3.506, -7.087, 5.881], [-8.067, -1.817, 5.883], [-8.067, -7.752, 5.883], [-4.966, -4.889, 6.846], [-4.966, -10.823, 6.846], [-0.406, -4.015, 6.846], [-0.406, -9.949, 6.846], [-2.42, -5.294, 6.981], [-2.42, -11.229, 6.981], [-6.98, -3.608, 6.982], [-6.98, -9.543, 6.982], [-8.96, -0.367, 7.447], [-8.96, -6.301, 7.447], [-4.399, -2.604, 7.444], [-4.399, -8.538, 7.444], [-6.331, -1.231, 8.015], [-6.331, -7.165, 8.015], [-1.772, -1.738, 8.015], [-1.772, -7.672, 8.015], [-7.828, -4.789, 8.986], [-7.828, -10.723, 8.986], [-3.268, -4.112, 8.986], [-3.268, -10.047, 8.986], [-5.278, -5.445, 9.333], [-5.278, -11.379, 9.333], [-0.718, -3.456, 9.333], [-0.718, -9.39, 9.333], [-7.177, -2.529, 9.805], [-7.188, -8.448, 9.814], [-2.623, -0.456, 9.822], [-2.614, -6.38, 9.81], [-0.056, -1.158, 10.124], [-0.055, -7.063, 10.124], [-4.621, -1.814, 10.177], [-4.603, -7.773, 10.092], [-1.518, -4.732, 11.19], [-1.524, -10.659, 11.16], [-6.096, -4.179, 11.177], [-6.083, -10.105, 11.176], [-8.096, -5.497, 11.68], [-8.067, -11.48, 11.628], [-3.487, -3.342, 11.675], [-3.5, -9.316, 11.654], [-5.451, -0.541, 12.062], [-5.459, -6.5, 11.943], [-0.865, -2.436, 12.066], [-0.903, -8.332, 12.006], [-2.793, -1.078, 12.312], [-2.905, -7.055, 12.25], [-7.475, -1.897, 12.25], [-7.425, -7.758, 12.252], [-4.366, -4.876, 13.255], [-4.354, -10.721, 13.33], [-8.99, -4.122, 13.408], [-8.885, -9.98, 13.246], [-2.039, -5.35, 13.716], [-1.817, -11.222, 13.796], [-6.409, -3.542, 13.745], [-6.505, -9.465, 13.661], [-10.881, -15.186, 15.453], [-8.188, -14.194, 15.504], [-5.816, -13.068, 14.503], [-12.213, -12.795, 15.219], [-9.906, -17.881, 15.614], [-7.226, -16.917, 15.502], [-4.572, -15.485, 15.626], [-9.23, -20.535, 15.625], [-6.461, -19.552, 15.333], [-12.812, -18.741, 15.213], [-9.034, -11.578, 15.465], [-5.888, -22.418, 15.715], [-11.985, -21.479, 15.429], [-12.532, -14.133, 17.698], [-9.82, -13.244, 17.6], [-6.992, -12.404, 17.505], [-4.109, -11.444, 17.64], [-11.892, -16.908, 17.638], [-9.059, -15.989, 17.693], [-6.268, -15.067, 17.736], [-11.156, -19.627, 17.57], [-8.221, -18.738, 17.671], [-5.45, -17.818, 17.517], [-10.458, -22.367, 17.705], [-7.597, -21.514, 17.73], [-4.753, -20.521, 17.557], [-10.784, -15.083, 19.771], [-7.978, -14.17, 19.771], [-5.172, -13.257, 19.771], [-11.486, -12.344, 19.771], [-10.083, -17.822, 19.771], [-7.276, -16.909, 19.771], [-4.47, -15.996, 19.771], [-9.381, -20.561, 19.771], [-6.575, -19.648, 19.771], [-12.889, -18.735, 19.771], [-8.68, -11.432, 19.771], [-5.873, -22.387, 19.771], [-12.187, -21.474, 19.771], [-12.538, -14.17, 21.821], [-9.732, -13.257, 21.821], [-6.926, -12.344, 21.821], [-4.12, -11.431, 21.821], [-11.837, -16.909, 21.821], [-9.03, -15.996, 21.821], [-6.224, -15.083, 21.821], [-11.135, -19.648, 21.821], [-8.329, -18.735, 21.821], [-5.523, -17.822, 21.821], [-10.434, -22.387, 21.821], [-7.627, -21.474, 21.821], [-4.821, -20.561, 21.821]]}, "structure_relaxed_by_DFT": {"cell_angstrom": [[-9.12, 0.0, 0.0], [0.0, -11.868, 0.0], [0.0, 0.0, 27.321]], "elements": ["Si", "Si", "Si", "Si", "Pt", "Pt", "Pt", "Pt", "Pt", "Pt", "Pt", "Pt", "Si", "Si", "Si", "Si", "Si", "Si", "Si", "Si", "Pt", "Pt", "Pt", "Pt", "Pt", "Pt", "Pt", "Pt", "Si", "Si", "Si", "Si", "Si", "Si", "Si", "Si", "Pt", "Pt", "Pt", "Pt", "Pt", "Pt", "Pt", "Pt", "Si", "Si", "Si", "Si", "Si", "Si", "Si", "Si", "Pt", "Pt", "Pt", "Pt", "Pt", "Pt", "Pt", "Pt", "Si", "Si", "Si", "Si", "Au", "Au", "Au", "Au", "Au", "Au", "Au", "Au", "Au", "Au", "Au", "Au", "Au", "Au", "Au", "Au", "Au", "Au", "Au", "Au", "Au", "Au", "Au", "Au", "Au", "Au", "Au", "Au", "Au", "Au", "Au", "Au", "Au", "Au", "Au", "Au", "Au", "Au", "Au", "Au", "Au", "Au", "Au", "Au", "Au", "Au", "Au", "Au", "Au", "Au", "Au", "Au"], "positions_angstrom": [[-1.328, -2.23, 5.5], [-1.328, -8.164, 5.5], [-5.888, -0.741, 5.501], [-5.888, -6.675, 5.501], [-3.506, -1.153, 5.881], [-3.506, -7.087, 5.881], [-8.067, -1.817, 5.883], [-8.067, -7.752, 5.883], [-4.966, -4.889, 6.846], [-4.966, -10.823, 6.846], [-0.406, -4.015, 6.846], [-0.406, -9.949, 6.846], [-2.42, -5.294, 6.981], [-2.42, -11.229, 6.981], [-6.98, -3.608, 6.982], [-6.98, -9.543, 6.982], [-8.96, -0.367, 7.447], [-8.96, -6.301, 7.447], [-4.399, -2.604, 7.444], [-4.399, -8.538, 7.444], [-6.331, -1.231, 8.015], [-6.331, -7.165, 8.015], [-1.772, -1.738, 8.015], [-1.772, -7.672, 8.015], [-7.828, -4.789, 8.986], [-7.828, -10.723, 8.986], [-3.268, -4.112, 8.986], [-3.268, -10.047, 8.986], [-5.278, -5.445, 9.333], [-5.278, -11.379, 9.333], [-0.718, -3.456, 9.333], [-0.718, -9.39, 9.333], [-7.21, -2.52, 9.798], [-7.212, -8.449, 9.805], [-2.658, -0.462, 9.815], [-2.651, -6.392, 9.806], [-0.076, -1.164, 10.123], [-0.068, -7.083, 10.121], [-4.648, -1.816, 10.171], [-4.634, -7.766, 10.104], [-1.544, -4.73, 11.148], [-1.572, -10.649, 11.134], [-6.155, -4.19, 11.153], [-6.115, -10.114, 11.145], [-8.133, -5.508, 11.641], [-8.097, -11.472, 11.59], [-3.512, -3.356, 11.623], [-3.535, -9.309, 11.63], [-5.497, -0.562, 12.058], [-5.522, -6.525, 11.981], [-0.92, -2.414, 12.074], [-0.964, -8.303, 12.033], [-2.858, -1.089, 12.306], [-2.959, -7.044, 12.257], [-7.538, -1.891, 12.263], [-7.5, -7.769, 12.266], [-4.414, -4.842, 13.206], [-4.392, -10.711, 13.283], [-9.025, -4.142, 13.344], [-8.951, -10.01, 13.204], [-2.085, -5.316, 13.673], [-1.878, -11.216, 13.742], [-6.457, -3.553, 13.699], [-6.581, -9.52, 13.618], [-10.937, -15.166, 15.335], [-8.238, -14.236, 15.436], [-5.876, -13.06, 14.484], [-12.275, -12.761, 15.186], [-9.946, -17.878, 15.547], [-7.283, -16.936, 15.421], [-4.604, -15.457, 15.554], [-9.239, -20.527, 15.548], [-6.484, -19.546, 15.216], [-12.871, -18.692, 15.174], [-9.046, -11.615, 15.379], [-5.9, -22.408, 15.67], [-11.991, -21.403, 15.308], [-12.543, -14.132, 17.608], [-9.841, -13.25, 17.499], [-7.012, -12.415, 17.399], [-4.119, -11.429, 17.554], [-11.919, -16.905, 17.506], [-9.094, -15.996, 17.585], [-6.306, -15.071, 17.618], [-11.175, -19.621, 17.471], [-8.232, -18.736, 17.564], [-5.48, -17.806, 17.4], [-10.478, -22.366, 17.561], [-7.626, -21.512, 17.619], [-4.766, -20.504, 17.438], [-10.794, -15.081, 19.621], [-7.988, -14.168, 19.621], [-5.181, -13.255, 19.621], [-11.495, -12.342, 19.621], [-10.092, -17.82, 19.621], [-7.286, -16.907, 19.621], [-4.48, -15.994, 19.621], [-9.391, -20.558, 19.621], [-6.584, -19.645, 19.621], [-12.898, -18.732, 19.621], [-8.689, -11.429, 19.621], [-5.883, -22.384, 19.621], [-12.197, -21.471, 19.621], [-12.548, -14.168, 21.671], [-9.742, -13.255, 21.671], [-6.935, -12.342, 21.671], [-4.129, -11.429, 21.671], [-11.846, -16.906, 21.671], [-9.04, -15.994, 21.671], [-6.234, -15.081, 21.671], [-11.145, -19.645, 21.671], [-8.338, -18.732, 21.671], [-5.532, -17.82, 21.671], [-10.443, -22.384, 21.671], [-7.637, -21.471, 21.671], [-4.831, -20.558, 21.671]]}, "run_times": ["search of a film's placings with PET-MAD (116 atoms): 91 s on 16 vCPUs (AMD EPYC).", "r²SCAN+rVV10 relaxation of a slab, 5 runs (52 to 116 atoms): 92 to 980 s each on 16 vCPUs (Intel Xeon)."]}